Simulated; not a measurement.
{"formula": "Ti2CrPd9", "space_group": "P4/mmm", "property": "Bader charges", "method": {"name": "r²SCAN, with Bader's analysis of the density", "program": "our DFT code", "known_error": "In our tests on over 100 crystals, our DFT code's and VASP's mean charges of an element differed by 0.01 e in the median, and by about 0.3 e at most, in perchlorates, where our DFT code's match a calculation with all the electrons."}, "notes": ["Sites are numbered by element in the order of the structure's list, and are given only where an element's atoms differ by 0.05 e or more.", "A Bader charge is not an oxidation state: in a salt it's usually smaller, and in an alloy it also counts how the atoms share the space.", "Our own script averages the atoms' charges, and gives any maximum of the density on a bond between two like atoms of a non-metal or metalloid to those atoms.", "Electrons between the atoms, as in an electride, count as an atom's unless the density has a maximum there.", "The remaining notes are on the crystal's structure and ground state.", "r²SCAN can give a metal moments that are too large, or that the real one lacks, and can choose the wrong order."], "caution": "The crystal's structure or ground state is in some doubt; see the notes after the results.", "structure": {"cell": {"a": 3.897, "c": 11.7}, "sites": [["Ti", "2g", 0, 0, 0.3299], ["Cr", "1a", 0, 0, 0], ["Pd", "1c", 0.5, 0.5, 0], ["Pd", "2e", 0, 0.5, 0.5], ["Pd", "2h", 0.5, 0.5, 0.3357], ["Pd", "4i", 0, 0.5, 0.1714]], "relaxed_in": "r²SCAN", "starting_structure": "a calculated one from the Alexandria database"}, "values": {"mean_charges_e": {"Ti": 1.59, "Cr": 0.97, "Pd": -0.46}, "charges_of_unlike_sites_e": {"Pd1": -0.41, "Pd2": -0.5, "Pd3": -0.49, "Pd4": -0.44}, "mean_basin_volumes_Å3": {"Ti": 9.5, "Cr": 11.2, "Pd": 16.4}}, "ground_state": {"method": "r²SCAN", "program": "our DFT code", "energy_above_hull_meV_per_atom": 0, "magnetic_order": "antiferromagnetic", "kind_of_order_is_decided_in_this_method": false}, "notes_on_the_results": {"notes": ["The remaining notes are on the crystal's structure and ground state.", "The magnetic order is undecided, since the lowest states are too close to rank with confidence.", "A non-collinear magnetic order, of which none was calculated, is likely to be lower."]}, "run_times": {"this_property": ["Our DFT code, r²SCAN single point with Bader charges (24 atoms, 243 k-points, spin-polarised): 58 s on 16 vCPUs (AMD EPYC)."]}}